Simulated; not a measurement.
{"formula": "KBa2InI6", "space_group": "R3", "property": "relaxed structure and formation energy", "method": {"name": "r²SCAN+rVV10", "program": "our DFT code"}, "notes": ["A learned potential took the relaxation's first steps, and DFT finished it. No distortion of lower symmetry was looked for, except any that an order of spins or orbitals brings, so the crystal may be unstable against one.", "The values with spin–orbit coupling rest on a further run, with no atom moved. All the others leave it out. In our tests on six compounds, our DFT code and VASP differed by 0.01 eV per atom on average in the coupling's effect on the formation energy.", "The hull is built from a list of measured and predicted phases of these elements, in the same method. Most of those were relaxed by a learned potential and then loosely by DFT, which in a few left the potential's cell as it was.", "A label such as Ba1 counts that element's sites, in the structure's order.", "The formation energy is relative to bcc K, bcc Ba, fcc In and solid I₂.", "Our list of phases has no other structure of this formula, so none was compared.", "The gap of a halide in r²SCAN+rVV10 is typically 25 to 35% too narrow, by our tests."], "values": {"formation_energy_eV_per_atom": -1.61, "energy_above_hull_meV_per_atom": 91, "cohesive_energy_eV_per_atom": 3.28, "band_gap_eV": 3.54, "gap_is_direct": true, "least_direct_gap_eV": 3.54, "density_g_per_cm3": 3.93, "volume_Å3_per_atom": 50.29, "magnetic_order": "none", "formation_energy_with_spin_orbit_eV_per_atom": -1.593, "band_gap_with_spin_orbit_eV": 3.48, "least_direct_gap_with_spin_orbit_eV": 3.48, "dimensions_of_bonding": 3, "is_polar": true, "nearest_neighbours_Å": {"Ba–I": 3.41, "K–I": 3.45, "In–I": 3.46}, "neighbours": {"K": "6 I (3 at 3.45 and 3 at 3.54 Å) [KI₆ octahedron, angles 80 to 105°]", "Ba1": "6 I (3 at 3.42 and 3 at 3.46 Å) [BaI₆ octahedron, angles 82 to 104°]", "Ba2": "6 I (3 at 3.41 and 3 at 3.47 Å) [BaI₆ octahedron, angles 81 to 103°]", "In": "6 I (3 at 3.46 and 3 at 3.47 Å) [InI₆ octahedron, angles 81 to 106°]", "I1": "2 Ba at 3.41 and 3.46 Å, 1 In at 3.46 Å and 1 K at 3.54 Å", "I2": "2 Ba at 3.42 and 3.47 Å, 1 K at 3.45 Å and 1 In at 3.47 Å"}, "lowest_mixture_of_other_formulas": [{"formula": "BaI2", "space_group": "Pnma", "share_of_atoms": 0.6, "formation_energy_eV_per_atom": -2.096, "structure_is_from": "the Materials Project"}, {"formula": "InI", "space_group": "Cmcm", "share_of_atoms": 0.2, "formation_energy_eV_per_atom": -0.522, "structure_is_from": "the Materials Project"}, {"formula": "KI", "space_group": "Fm-3m", "share_of_atoms": 0.2, "formation_energy_eV_per_atom": -1.693, "structure_is_from": "the Materials Project"}], "energy_above_that_mixture_meV_per_atom": 91}, "structure": {"cell": {"a": 8.84, "c": 22.292}, "sites": [["K", "3a", 0, 0, 0], ["Ba", "3a", 0, 0, 0.2078], ["Ba", "3a", 0, 0, 0.7072], ["In", "3a", 0, 0, 0.5011], ["I", "9b", 0.0412, 0.6753, 0.7734], ["I", "9b", 0.0407, 0.3708, 0.2708]], "relaxed_in": "r²SCAN+rVV10", "before_relaxation": {"source": "a calculated one from the Alexandria database", "space_group": "R3", "cell": {"a": 8.909, "c": 23.398}, "sites": [["K", "3a", 0, 0, 0], ["Ba", "3a", 0, 0, 0.2023], ["Ba", "3a", 0, 0, 0.7034], ["In", "3a", 0, 0, 0.5031], ["I", "9b", 0.0405, 0.6791, 0.7723], ["I", "9b", 0.0444, 0.3656, 0.2706]]}}, "notes_on_the_results": {"notes": ["Through its 6 I, Ba1 shares edges with 3 In, and corners with 6 Ba (Ba–I–Ba 133 to 134°). Through its 6 I, Ba2 shares a face with 1 In, and corners with 6 Ba (Ba–I–Ba 133 to 134°) and 3 In. Through its 6 I, In shares a face with 1 Ba, edges with 3 Ba, and corners with 3 Ba. That count leaves out K.", "No moments survive from a start with parallel spins.", "The band gap is direct, at the zone-boundary point k = (0, 0, 1.5). Here k is in the reciprocal axes of the conventional cell."], "on_the_method": {"known_error": "On compounds with a large volume per atom in our tests, it missed measured formation enthalpies by 0.06 eV per atom and volumes by 1.7% on average. Its competing phases and elements may have used any of our builds. Put on one zero, their energies agreed within 0.13 meV per atom in nine of ten, but about one magnetic run in fifty ended in another state."}}, "run_times": {"relaxation_and_ground_state": ["The learned potential PET-MAD, first guess at the structure, which DFT may not use (10 atoms): 9 s on 4 vCPUs (AMD EPYC).", "Our DFT code, r²SCAN+rVV10 single point, 2 runs (10 atoms): 17 s (16 k-points) and 24 s (25 k-points, spin-polarised) on 4 vCPUs (Intel Xeon).", "Our DFT code, r²SCAN+rVV10 relaxation, 2 runs (10 atoms): 10 s (25 k-points, 7 steps) and 18 s (98 k-points, 2 steps) on 16 vCPUs (Intel Xeon).", "Our DFT code, r²SCAN+rVV10 single point with band energies (10 atoms, 25 k-points, bands at 43 k-points): 21 s on 16 vCPUs (Intel Xeon).", "Our DFT code, r²SCAN+rVV10 single point with band energies (10 atoms, 25 k-points, bands at 12 k-points): 29 s on 4 vCPUs (Intel Xeon).", "Our DFT code, r²SCAN+rVV10+SOC single point with band energies (10 atoms, 16 k-points, bands at 9 k-points): 24 s on 16 vCPUs (Intel Xeon).", "Together these used 25 vCPU-minutes."]}}